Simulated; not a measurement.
{"formula": "Ca3Mn2O7", "space_group": "Cmc2_1", "property": "surface energy and band edges", "of": {"face": "(0 1 0)", "termination": "4 O, with O at 0.81 Å beneath it as cut"}, "method": {"name": "r²SCAN+U (U = 1.7 eV on Mn) on a slab", "program": "dft"}, "notes": ["With a U, the d or f electrons at a face may have several states, and no other was sought.", "The slab is bare and stoichiometric. A learned potential (PET-OMat) chose its cut and starting positions, from which r²SCAN+U relaxed it.", "The remaining notes are on the crystal's structure and ground state.", "In our tests on oxides, the gap in r²SCAN with a U missed measured ones by 0.5 eV on average, and was about as often too wide as too narrow.", "r²SCAN+U can choose the wrong magnetic order, or give one to a crystal that really has none."], "caution": "Some of these results are doubtful; see the notes after them.", "values": {"surface_energy_J_per_m2": null, "ionisation_energy_eV": null, "electron_affinity_eV": null}, "structure": {"cell": {"a": 19.328, "b": 5.244, "c": 5.243}, "sites": [["Ca", "4a", 0, 0.253, 0], ["Ca", "8b", 0.1866, 0.2562, 0.9436], ["Mn", "8b", 0.098, 0.2492, 0.4688], ["O", "4a", 0, 0.1929, 0.46], ["O", "8b", 0.0866, 0.4618, 0.7574], ["O", "8b", 0.108, 0.0373, 0.1822], ["O", "8b", 0.1955, 0.2913, 0.4743]], "relaxed_in": "r²SCAN+U (U = 1.7 eV on Mn)", "starting_structure": "a measured one from the Crystallography Open Database", "slab": {"atoms": 96, "thickness_A": 10.5, "surface_cell": {"a": 5.24, "b": 19.33, "gamma": 90.0}}}, "ground_state": {"method": "r²SCAN+U", "program": "dft", "energy_above_hull_meV_per_atom": 5, "magnetic_order": "antiferromagnetic"}, "notes_on_the_results": {"notes": ["More than 3.5 Å below the face, neighbouring atoms move 0.6 Å against each other as the slab relaxes, so it may no longer be a piece of this crystal. So its figures are unreliable, and none is given as a value.", "The cut breaks 19.7 Ca–O (2.35 to 2.91 Å) and 7.9 Mn–O (1.88 to 1.89 Å) bonds per nm², besides 3.9 Ca–O (2.94 Å) contacts, for the two new faces together."], "on_the_method": {"known_error": "None applies, since it gives no value."}}, "run_times": {"this_property": ["The learned potential PET-OMat, first guess at the structure, which DFT may not use (24 atoms): 15 s on 4 vCPUs (AMD EPYC).", "The learned potential PET-OMat, screening and relaxations of candidate slabs, 5 runs: from 95 s (at most 200 atoms, 1 face) to 7.7 min (at most 96 atoms, 12 faces) on 16 vCPUs, summing to 15 min.", "r²SCAN+U relaxation in a fixed cell, 5 runs (spin-polarised, cell with vacuum): from 56 s (48 atoms, 16 k-points, 5 steps) to 2.2 min (96 atoms, 8 k-points, 6 steps) on 16 vCPUs (AMD EPYC), summing to 8.1 min.", "r²SCAN+U single point, 10 runs (spin-polarised): from 17 s (24 atoms, 48 k-points) to 2.1 min (96 atoms, 8 k-points, cell with vacuum) on 16 vCPUs (AMD EPYC), summing to 9.8 min.", "r²SCAN+U single point, 2 runs (24 atoms, 40 k-points, spin-polarised): 37 to 38 s each on 4 vCPUs (AMD EPYC).", "r²SCAN+U single point with band energies, 2 runs (spin-polarised, cell with vacuum): 2.4 min (72 atoms, 16 k-points, bands at 28 k-points) and 3.8 min (96 atoms, 8 k-points, bands at 18 k-points) on 16 vCPUs (AMD EPYC).", "r²SCAN+U single point with band energies (24 atoms, 32 k-points, bands at 1 k-point, spin-polarised): 28 s on 4 vCPUs (AMD EPYC).", "HSE06 single point with band energies (24 atoms, 32 k-points, bands at 2 k-points, spin-polarised): 83 s on 16 vCPUs (AMD EPYC).", "HSE06 single point, 2 runs (spin-polarised, cell with vacuum): 5.0 min (48 atoms, 9 k-points) and 5.4 min (72 atoms, 6 k-points) on 16 vCPUs.", "Together these used 14 vCPU-hours.", "These runs were for 4 cuts of its faces together."]}}